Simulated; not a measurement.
{"formula": "Y2Pd5Ga4", "space_group": "Fmmm", "property": "plasma frequency and Fermi velocity", "method": {"name": "r²SCAN", "program": "The DFT code and BoltzTraP2 26.3.1", "known_error": "In our tests on 28 metals, its plasma frequencies missed the measured ones by 13% in the median and were mostly too high, most of all in the magnets Fe and FeSn, at 1.7 and 2.6 times the measured."}, "notes": ["BoltzTraP2 interpolated the bands from 1240 irreducible k-points. The sums over the Fermi surface are at 300 K, without spin–orbit coupling. The plasma frequency is Drude's, unscreened. All electrons are taken to have one mean free path λ, which isn't calculated. Correlations that make electrons heavier are left out."], "values": {"plasma_frequency_eV": 3.7, "rms_fermi_velocity_1e5_m_per_s": 4.22, "resistivity_times_mean_free_path_1e-16_ohm_m2": 16.5, "lowest_plasma_frequency_eV": 2.92, "highest_plasma_frequency_eV": 4.81, "resistivity_times_mean_free_path_along_best_axis_1e-16_ohm_m2": 11.2, "resistivity_times_mean_free_path_along_worst_axis_1e-16_ohm_m2": 22.2}, "structure": {"cell": {"a": 5.602, "b": 9.466, "c": 15.252}, "sites": [["Y", "8i", 0, 0, 0.3709], ["Pd", "4a", 0, 0, 0], ["Pd", "8e", 0.25, 0.25, 0], ["Pd", "8f", 0.25, 0.25, 0.25], ["Ga", "16m", 0, 0.1539, 0.1306]], "relaxed_in": "r²SCAN", "starting_structure": "a calculated one from the Alexandria database"}, "ground_state": {"method": "r²SCAN", "program": "dft", "energy_above_hull_meV_per_atom": 100, "magnetic_order": "none"}, "notes_on_the_results": {"notes": ["The plasma frequency is 4.81 eV along c, 3.09 along a and 2.92 along b, with a root mean square of 3.70. On their own k-mesh, these sums have 0.54 states per eV and atom at the Fermi level.", "The resistivity times λ is 11.2 × 10⁻¹⁶ Ω m² along c, 20.9 along a and 22.2 along b, with a harmonic mean of 16.5."]}, "run_times": {"this_property": ["r²SCAN single point with band energies, 8 runs (11 atoms, 245 k-points): from 12 s (bands at 77 k-points) to 52 s (bands at 620 k-points) on 16 vCPUs (Intel Xeon), summing to 4.2 min.", "BoltzTraP2, band interpolation and Boltzmann transport, 4 runs (11 atoms, 8 bands): from 4 s (77 irreducible k-points) to 14 s (1,240 irreducible k-points) on 4 vCPUs (AMD EPYC), summing to 27 s.", "Together these used 69 vCPU-minutes."]}}